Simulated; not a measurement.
{"formula": "C6H8N12Zn", "space_group": "P-1", "property": "band gap", "method": {"name": "HSE06, without phonons or spin–orbit coupling, but for the values that name the coupling", "program": "dft", "known_error": "In our tests on crystals other than halides to which it gave 4 to 6 eV, HSE06 missed 14 measured band gaps by 0.4 eV on average, nearly always too narrow, and 28 edges of absorption by as much, either way."}, "notes": ["HSE06's band edges were sought on its k-mesh, at points where the ground state's bands lie at or near their edges, and where its own levels pointed to a narrower gap. So a place that symmetry doesn't fix is usually taken from those bands, and is only rough.", "Coordinates of k are in the reciprocal axes of the conventional cell.", "The remaining notes are on the crystal's structure and ground state.", "r²SCAN makes azides too stable beside N₂. So an azide can seem stable though the real one would release energy by giving off N₂."], "structure": {"cell": {"a": 7.409, "b": 8.668, "c": 9.146, "alpha": 95.71, "beta": 104.56, "gamma": 101.75}, "sites": [["Zn", "2i", 0.1441, 0.1675, 0.4623], ["C", "2i", 0.141, 0.9009, 0.2171], ["C", "2i", 0.1478, 0.7345, 0.979], ["C", "2i", 0.2505, 0.1272, 0.1621], ["C", "2i", 0.3391, 0.7054, 0.9657], ["C", "2i", 0.4065, 0.2005, 0.7844], ["C", "2i", 0.4588, 0.4143, 0.6907], ["N", "2i", 0.0088, 0.4347, 0.7033], ["N", "2i", 0.0761, 0.4724, 0.3413], ["N", "2i", 0.1324, 0.9144, 0.5518], ["N", "2i", 0.1666, 0.3789, 0.3813], ["N", "2i", 0.1875, 0.056, 0.2718], ["N", "2i", 0.1748, 0.8816, 0.081], ["N", "2i", 0.2506, 0.8362, 0.5675], ["N", "2i", 0.2454, 0.0249, 0.0436], ["N", "2i", 0.3495, 0.2621, 0.6583], ["N", "2i", 0.3686, 0.7663, 0.5828], ["N", "2i", 0.4204, 0.5511, 0.1713], ["N", "2i", 0.4573, 0.6883, 0.1127], ["H", "2i", 0.0595, 0.7432, 0.8666], ["H", "2i", 0.0841, 0.8024, 0.2697], ["H", "2i", 0.0714, 0.6386, 0.0253], ["H", "2i", 0.2984, 0.2549, 0.171], ["H", "2i", 0.3129, 0.5965, 0.8853], ["H", "2i", 0.3499, 0.0827, 0.8055], ["H", "2i", 0.4183, 0.8051, 0.926], ["H", "2i", 0.4448, 0.499, 0.6124]], "relaxed_in": "r²SCAN+rVV10", "starting_structure": "a measured one from the Crystallography Open Database"}, "values": {"band_gap_eV": 4.52, "gap_type": "indirect, but nearly direct", "valence_top_at": "zone-boundary point k = (0.5, 0, 0)", "conduction_bottom_at": "near k = (0.27, −0.18, 0.22)", "least_direct_gap_eV": 4.54, "least_direct_gap_at": "near k = (0.28, −0.09, 0.21)", "band_gap_with_spin_orbit_eV": 4.52}, "ground_state": {"method": "r²SCAN+rVV10", "program": "dft", "energy_above_hull_meV_per_atom": 282, "band_gap_eV": 3.5, "magnetic_order": "none"}, "notes_on_the_results": {"notes": ["At their nearest, the two edges' k-points lie 0.27 Å⁻¹ apart.", "Spin–orbit coupling doesn't change the gap in r²SCAN on this structure, and so is taken not to change HSE06's."]}, "run_times": {"this_property": ["HSE06 single point with band energies (54 atoms, 12 k-points, bands at 8 k-points): 25 s on 16 vCPUs (AMD EPYC).", "r²SCAN single point, 2 runs (54 atoms): 15 s (18 k-points) and 43 s (80 k-points) on 16 vCPUs (Intel Xeon).", "r²SCAN single point with band energies, 3 runs (54 atoms, 18 k-points): from 27 s (bands at 60 k-points) to 37 s (bands at 78 k-points) on 16 vCPUs (Intel Xeon), summing to 96 s.", "r²SCAN+SOC single point with band energies (54 atoms, 18 k-points, with a search for the band edges over many further k-points): 19 s on 16 vCPUs (AMD EPYC).", "Together these used 53 vCPU-minutes.", "Of these, the runs added for a study of the band edges with spin–orbit coupling (methods run: r²SCAN, r²SCAN+SOC) used 46 vCPU-minutes.", "A calculation may also rest on runs that weren't added for it."]}}